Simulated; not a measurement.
{"formula": "Ti3SnC", "space_group": "Cmcm", "property": "Bader charges", "method": {"name": "r²SCAN, with Bader's analysis of the density", "program": "our DFT code", "known_error": "In our tests on over 100 crystals, our DFT code's and VASP's mean charges of an element differed by 0.01 e in the median, and by about 0.3 e at most, in perchlorates, where our DFT code's match a calculation with all the electrons."}, "notes": ["Sites are numbered by element in the order of the structure's list, and are given only where an element's atoms differ by 0.05 e or more.", "A Bader charge is not an oxidation state: in a salt it's usually smaller, and in an alloy it also counts how the atoms share the space.", "Our own script averages the atoms' charges, and gives any maximum of the density on a bond between two like atoms of a non-metal or metalloid to those atoms.", "Electrons between the atoms, as in an electride, count as an atom's unless the density has a maximum there.", "The values leave out spin–orbit coupling."], "values": {"mean_charges_e": {"Ti": 1.25, "Sn": -1.51, "C": -2.22}, "charges_of_unlike_sites_e": {"Ti1": 1.13, "Ti2": 1.3}, "mean_basin_volumes_Å3": {"Ti": 11.4, "Sn": 28.7, "C": 14.1}}, "structure": {"cell": {"a": 3.175, "b": 11.408, "c": 8.516}, "sites": [["Ti", "4c", 0, 0.0304, 0.25], ["Ti", "8f", 0, 0.3823, 0.0391], ["Sn", "4c", 0, 0.7448, 0.25], ["C", "4a", 0, 0, 0]], "relaxed_in": "r²SCAN", "starting_structure": "a calculated one from the Alexandria database"}, "ground_state": {"method": "r²SCAN", "program": "our DFT code", "energy_above_hull_meV_per_atom": 0, "magnetic_order": "none"}, "run_times": {"this_property": ["Our DFT code, r²SCAN single point with Bader charges (10 atoms, 648 k-points): 32 s on 4 vCPUs (AMD EPYC)."]}}